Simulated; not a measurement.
{"formula": "La2PtCu", "space_group": "Pmc2_1", "property": "surface energy and work function", "of": {"face": "(0 1 0)", "termination": "LaCu, with LaPt at 1.52 Å beneath it as cut"}, "method": {"name": "r²SCAN on a slab", "program": "dft", "known_error": "In our r²SCAN tests, work functions were 0.2 eV too low on average and up to 0.7 (37 faces of 16 crystals), and five elements' mean surface energies within 21% of measurement; compounds' are untested."}, "notes": ["The surface stress is rough: in our test on one face of a metal, it went from 0.8 to 1.9 N/m with the mesh and the thickness.", "The cut breaks 17.2 La–Cu (3.13 to 3.17 Å), 11.5 La–La (3.86 Å) and 5.7 La–Pt (3.10 Å) bonds per nm², for the two new faces together.", "The slab is bare and stoichiometric. A learned potential (PET-OMat) chose its cut and starting positions, from which r²SCAN relaxed it. A reconstruction may have been missed, and no other thickness was tried.", "The values leave out spin–orbit coupling."], "values": {"surface_energy_J_per_m2": 1.0, "work_function_eV": 2.57, "tensile_surface_stress_averaged_over_directions_N_per_m": 0.4, "outer_atoms_move_out_from_slab_middle_A": {"La": 0.0, "Cu": -0.36}}, "structure": {"cell": {"a": 4.594, "b": 5.777, "c": 7.576}, "sites": [["La", "2a", 0, 0.1222, 0], ["La", "2b", 0.5, 0.3875, 0.3701], ["Pt", "2a", 0, 0.3783, 0.6459], ["Cu", "2b", 0.5, 0.1188, 0.7216]], "relaxed_in": "r²SCAN", "starting_structure": "a calculated one from the Open Quantum Materials Database", "slab": {"atoms": 24, "thickness_A": 17.3, "surface_cell": {"a": 4.59, "b": 7.58, "gamma": 90.0}}}, "ground_state": {"method": "r²SCAN", "program": "dft", "energy_above_hull_meV_per_atom": 13, "magnetic_order": "none"}, "notes_on_the_results": {"notes": ["Another cut of this face gives 0.93 J/m², as the mean of its two sides.", "Another cut of this face gives 0.97 J/m², as the mean of its two sides."]}, "run_times": {"this_property": ["The learned potential PET-OMat, first guess at the structure, which DFT may not use (8 atoms): 8 s on 4 vCPUs (AMD EPYC).", "The learned potential PET-OMat, screening and relaxations of candidate slabs, 4 runs (at most 112 atoms): from 44 s (1 face) to 2.3 min (13 faces) on 16 vCPUs, summing to 4.6 min.", "r²SCAN relaxation in a fixed cell, 6 runs (cell with vacuum): from 34 s (24 atoms, 40 k-points, 5 steps) to 2.6 min (48 atoms, 24 k-points, 6 steps) on 16 vCPUs, summing to 8.4 min.", "r²SCAN single point, 11 runs: from 19 s (8 atoms, 1,152 k-points) to 4.9 min (48 atoms, 48 k-points, cell with vacuum) on 16 vCPUs, summing to 16 min.", "Together these used 7.8 vCPU-hours.", "These runs were for 6 cuts of its faces together."]}}